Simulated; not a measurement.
{"formula": "CsK3Zn2Sn2", "space_group": "Pm", "property": "electric field gradients and quadrupole couplings", "method": {"name": "r²SCAN", "program": "dft", "known_error": "In our tests on 74 crystals, 83 quadrupole couplings of various elements lay typically 10% from the measured ones, and within 25% four times in five, though small ones can be far off."}, "notes": ["The gradients are for atoms at rest. Vzz is the tensor's principal value of largest size. A coupling is the size of eQVzz/h, for the isotope's tabulated quadrupole moment Q (Stone, IAEA, INDC(NDS)-0833, 2021). A site's number counts its element's sites in the structure's order.", "Spin–orbit coupling is left out, which can move the gradients at and beside Sn. In our tests it moved some heavy elements' by next to nothing, and Bi's in Bi₂Se₃ by over half."], "values": {"sites": {"Cs": {"Vzz_1e21_V_per_m2": -4.91, "asymmetry": 0.06, "isotope": "133Cs", "quadrupole_coupling_size_MHz": 0.407, "highest_NQR_line_MHz": 0.087}, "K1": {"Vzz_1e21_V_per_m2": 0.68, "asymmetry": 0.67, "isotope": "39K", "quadrupole_coupling_size_MHz": 0.994, "highest_NQR_line_MHz": 0.533}, "K2": {"Vzz_1e21_V_per_m2": -1.18, "asymmetry": 0.0, "isotope": "39K", "quadrupole_coupling_size_MHz": 1.72, "highest_NQR_line_MHz": 0.86}, "K3": {"Vzz_1e21_V_per_m2": 0.7, "asymmetry": 0.62, "isotope": "39K", "quadrupole_coupling_size_MHz": 1.02, "highest_NQR_line_MHz": 0.542}, "Zn": {"Vzz_1e21_V_per_m2": -12.9, "asymmetry": 0.26, "Vzz_axis": "towards a neighbouring Sn", "isotope": "67Zn", "quadrupole_coupling_size_MHz": 38.2, "highest_NQR_line_MHz": 11.3}, "Sn1": {"Vzz_1e21_V_per_m2": -5.01, "asymmetry": 0.02}, "Sn2": {"Vzz_1e21_V_per_m2": -2.17, "asymmetry": 0.55}}}, "structure": {"cell": {"a": 6.631, "b": 6.468, "c": 7.378, "beta": 107.6}, "sites": [["Cs", "1a", 0, 0, 0], ["K", "1a", 0.3463, 0, 0.6751], ["K", "1b", 0.0871, 0.5, 0.345], ["K", "1b", 0.7411, 0.5, 0.6715], ["Zn", "2c", 0.5523, 0.2518, 0.177], ["Sn", "1a", 0.7634, 0, 0.4371], ["Sn", "1b", 0.327, 0.5, 0.9213]], "relaxed_in": "r²SCAN", "starting_structure": "a calculated one from the Open Quantum Materials Database"}, "ground_state": {"method": "r²SCAN", "program": "dft", "energy_above_hull_meV_per_atom": 13, "magnetic_order": "none"}, "notes_on_the_results": {"notes": ["The remaining notes are on the crystal's structure and ground state.", "At its size, the gap in r²SCAN is typically 20 to 40% too narrow, by our tests, and can be under half the real one."]}, "run_times": {"this_property": ["r²SCAN single point with electric field gradients (8 atoms, 150 k-points): 19 s on 4 vCPUs (AMD EPYC)."]}}